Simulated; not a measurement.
{"formula": "Sc2PdZn5", "space_group": "Cmcm", "property": "orbital make-up of the electronic states", "method": {"name": "r²SCAN, with Löwdin's projections of the states", "program": "our DFT code", "known_error": "In our tests on 61 crystals, our DFT code and VASP agreed within 0.05 eV on a centre and 1 point on a share nine times in ten, but another choice of orbitals often changes a share by 10 to 60% of itself, and typically moves a centre by 0.1 eV, or by 0.3 for an early metal's d and 0.7 for a metal's p."}, "notes": ["Our DFT code projects the states on free atoms' orbitals, made orthogonal by Löwdin's method, and our own script averages over energy, so counts and shares are approximate.", "A shell's centre is the mean energy of the middle 80% of its filled states, over all its element's atoms, and its marks are the means around their 10% and 90% points. Its count includes its share of the bonds, so a formally empty shell has one too.", "In our tests against measurement (in arXiv:1505.05245 and arXiv:2007.11150), r²SCAN put the d states of Zn and Cd 1.6 to 3.2 eV too high.", "Energies are from the Fermi level, and states are counted down to −12 eV, or −17 for Sc 3d and Zn 3d. A shell may have gaps between its marks, so its centre is a mean and needn't be a level. Weight in a distant band can pull a mark far out, and the centre too.", "Densities of states are of both spins, and are converged to about 5%, except beside narrow peaks and in dips. Those at the Fermi level are averaged over about 0.1 eV, so beside a steep edge they take in its tail.", "The d shell of Sc is wide enough to take in part of the neighbours' states, so its weight in the filled states and at the Fermi level can be too high."], "caution": "Some of these results are doubtful; see the notes after them.", "structure": {"cell": {"a": 3.491, "b": 16.903, "c": 9.05}, "sites": [["Sc", "4a", 0, 0, 0], ["Sc", "4c", 0, 0.1698, 0.25], ["Pd", "4c", 0, 0.5409, 0.25], ["Zn", "4c", 0, 0.39, 0.25], ["Zn", "8f", 0, 0.2154, 0.6042], ["Zn", "8f", 0, 0.3676, 0.5194]], "relaxed_in": "r²SCAN", "starting_structure": "a calculated one from the Alexandria database"}, "values": {"filled_shells": {"Sc 3d": {"electrons_per_atom": 2.1, "centre_eV": -1.9, "lower_mark_eV": -5.2, "upper_mark_eV": -0.3}, "Pd 4d": {"electrons_per_atom": 9.4, "centre_eV": -3.46, "lower_mark_eV": -4.4, "upper_mark_eV": -2.4}, "Zn 3d": {"electrons_per_atom": 10.0, "centre_eV": -7.54, "lower_mark_eV": -8.1, "upper_mark_eV": -7.0}}, "states_at_the_fermi_level_per_eV_per_atom": 0.42, "mean_states_per_eV_per_atom_in_ranges_from_the_fermi_level": {"−1.5 to 0 eV": 0.45, "−0.3 to 0 eV": 0.43, "0 to 0.3 eV": 0.44, "0 to 1.5 eV": 0.52}, "shares_at_the_fermi_level_percent": {"Sc 3d": 47, "Pd 4d": 4, "Zn 3d": 1, "the rest": 48}, "states_at_the_fermi_level_per_eV_per_atom_of_its_element": {"Sc 3d": 0.78, "Pd 4d": 0.14, "Zn 3d": 0.008}}, "ground_state": {"method": "r²SCAN", "program": "our DFT code", "energy_above_hull_meV_per_atom": 78, "magnetic_order": "none"}, "notes_on_the_results": {"notes": ["Within 1.5 eV of the Fermi level the density of states, per eV and atom and averaged over about 0.1 eV, is highest (0.76) at +1.15 eV. Within 1.5 eV of the Fermi level it is lowest (0.38) at +0.45 eV.", "The rest of the states lies in shells that aren't named, such as most elements' outer s, or in no orbital, as between the atoms. At the Fermi level it is so large that the named shells are a poor description. Most metals' empty p shells aren't projected on, so their neighbours' counts and shares take in part of that weight."]}, "run_times": {"this_property": ["Our DFT code, r²SCAN single point with density of states (16 atoms, 400 k-points, 2,888-point k-mesh for the density of states): 1.8 min on 16 vCPUs (Intel Xeon)."]}}